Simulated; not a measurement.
{"formula": "Sc4RhPd2In", "space_group": "R-3m", "property": "Bader charges", "method": {"name": "r²SCAN, with Bader's analysis of the density", "program": "our DFT code", "known_error": "In our tests on over 100 crystals, our DFT code's and VASP's mean charges of an element differed by 0.01 e in the median, and by about 0.3 e at most, in perchlorates, where our DFT code's match a calculation with all the electrons."}, "notes": ["A Bader charge is not an oxidation state: in a salt it's usually smaller, and in an alloy it also counts how the atoms share the space.", "Our own script averages the atoms' charges, and gives any maximum of the density on a bond between two like atoms of a non-metal or metalloid to those atoms.", "Electrons between the atoms, as in an electride, count as an atom's unless the density has a maximum there."], "values": {"mean_charges_e": {"Sc": 1.55, "Rh": -1.96, "Pd": -1.6, "In": -1.03}, "mean_basin_volumes_Å3": {"Sc": 11.2, "Rh": 26.7, "Pd": 25.6, "In": 26.6}}, "structure": {"cell": {"a": 4.731, "c": 23.113}, "sites": [["Sc", "6c", 0, 0, 0.1156], ["Sc", "6c", 0, 0, 0.3683], ["Rh", "3a", 0, 0, 0], ["Pd", "6c", 0, 0, 0.2448], ["In", "3b", 0, 0, 0.5]], "relaxed_in": "r²SCAN", "starting_structure": "a calculated one from the Alexandria database"}, "ground_state": {"method": "r²SCAN", "program": "our DFT code", "energy_above_hull_meV_per_atom": 41, "magnetic_order": "none"}, "run_times": {"this_property": ["Our DFT code, r²SCAN single point with Bader charges (8 atoms, 784 k-points): 19 s on 4 vCPUs (AMD EPYC)."]}}